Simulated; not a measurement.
{"formula": "Tl5CrBr8", "space_group": "Cmmm", "property": "magnetic ground state among collinear orders", "method": {"name": "r²SCAN+U+rVV10 (U = 1 eV on Cr)", "program": "dft", "known_error": "On oxides and halides with a U in our tests, it told rightly whether a magnet has a net moment or is an antiferromagnet in 158 of 184, missed measured ordered moments by 0.3 μB on average, and gave an order to 10 of 11 that really have none. Its competing phases and elements may have used any of our builds. Put on one zero, their energies agreed within 0.13 meV per atom in nine of ten, but about one magnetic run in fifty ended in another state."}, "notes": ["The moments are spins alone, and a site's is that within a sphere whose radius is about 0.4 of its atom's shortest bond.", "The values with spin–orbit coupling rest on a further run, with no atom moved and the spins started along c. All the others leave it out.", "In our tests on five chlorides and bromides, the gap in r²SCAN with a U was up to 1.5 eV too narrow."], "caution": "Some of these results are doubtful; see the notes after them.", "values": {"magnetic_order": "antiferromagnetic", "kind_of_order_is_decided_in_this_method": true, "net_moment_μB_per_formula_unit": 0.0, "site_moments_μB": {"Cr": [2.9, -2.9]}, "with_spin_orbit": {"sizes_of_spin_moments_μB": {"Cr": 2.9}}, "without_it_on_the_same_k_points": {"sizes_of_spin_moments_μB": {"Cr": 2.9}}, "list_of_orders": [{"order": "the ground state's order (spins opposed in all of the Cr–Cr pairs at 7.87 Å and all at 9.18 Å)", "energy_meV_per_magnetic_atom": -1.0}, {"order": "spins opposed in half of the Cr–Cr pairs at 7.87 Å and all at 9.18 Å", "energy_meV_per_magnetic_atom": -0.7}, {"order": "spins opposed in all of the Cr–Cr pairs at 7.87 Å and none at 9.18 Å", "energy_meV_per_magnetic_atom": -0.7}, {"order": "spins opposed in none of the Cr–Cr pairs at 7.87 Å and all at 9.18 Å", "energy_meV_per_magnetic_atom": -0.5}, {"order": "parallel spins", "energy_meV_per_magnetic_atom": 0}]}, "structure": {"cell": {"a": 9.174, "b": 12.782, "c": 9.185}, "sites": [["Tl", "2a", 0, 0, 0], ["Tl", "8m", 0.25, 0.25, 0.2463], ["Cr", "2d", 0, 0, 0.5], ["Br", "4i", 0, 0.2615, 0], ["Br", "4j", 0, 0.1989, 0.5], ["Br", "8o", 0.1976, 0, 0.3066]], "relaxed_in": "r²SCAN+U+rVV10 (U = 1 eV on Cr)", "starting_structure": "a calculated one, made by putting other elements into a structure from the Materials Project or the Crystallography Open Database and relaxing it with the learned potential PET-OMat"}, "ground_state": {"method": "r²SCAN+U+rVV10", "program": "dft", "energy_above_hull_meV_per_atom": 76}, "notes_on_the_results": {"notes": ["By their coarse meshes of k-points, the list's energies can be several meV off.", "Spins are opposed in all of the Cr–Cr pairs at 7.87 Å and in half at 9.18 Å. With its spins parallel, the net moment is 3.00 μB per formula unit, which counts the spin outside the spheres too. The spins lie 7.9 Å or more apart and hardly couple, so they would be paramagnetic at all but the lowest temperatures.", "This is the lowest state found from seven collinear starts. The list's distances and energies, per Cr, are from rougher runs with fewer k-points, on the structure relaxed from parallel spins. With the full k-points, and relaxed only where that promised a gain, this state lies 1.0 meV per Cr below parallel spins. Relaxing this order promised next to no gain, so its structure is the one to which the parallel start relaxed. The list leaves out further states, from −0.4 up."]}}